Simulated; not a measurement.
{"series": "interstitial H beside site 60 in a stack of orthorhombic Hf₀.₅Zr₀.₅O₂(100) on amorphous Al₂O₃, and in stacks of the same bonding, by the share of Zr among Hf and Zr", "what_changes": "the share of Zr among Hf and Zr", "about": "These values are gathered from the members' own records, and the series may have further members that aren't given here. A pair of members is compared in the methods that have both. The methods disagree on it if two put it in opposite orders, each by more than any stated margin, and it's otherwise too close to tell if one is within that margin. Signs are counted likewise. A percentage is null where the mean size is within the margin. Agreement between methods doesn't show that they're right.", "quantities": [{"quantity": "the formation energy of charge +1, in eV, with atoms exchanged with their elements and the Fermi level at the valence edge that each member names", "methods_and_checks": ["Plane-wave PAW DFT, with waves that fade out about a cutoff of 510 eV and end at 561, the one k-point (¼, ¼, ¼) and 0.01 eV of Gaussian smearing. The meta-GGA r²SCAN and the screened hybrid HSE06 each relaxed all the atoms, at a fixed lattice. Each cell is a periodic stack of 200 to 350 atoms or so, and a charge's images are corrected for in a model of layered dielectrics. Each charge has the lowest form that a search found near that site with the charge kept at the defect. Where a level lies outside the stack's gap, one of its charges is only metastable, and may lie several eV over a form that gives its carrier to the bands. A layer's band edges are calculated apart, in the same functional on a k-mesh, and lined up by the potential at its inner atoms. They are the bulk material's, and lack a thin layer's confinement, though a monolayer's are those of the lone sheet. A crystal's have r²SCAN's shift from spin–orbit coupling, which nothing else has, and a glass's lie in the tails of its bands. Against 10 measured levels of dangling bonds at Si and SiC under SiO₂, HSE06 was 0.58 eV off on average (28% of the gap). That failed our check, as it did no better between like cases than predicting no change. On Si its +1/0 levels were on average 0.31 eV too low (28%), and its 0/−1 levels 0.13 eV too high (12%). On SiC those of a C adatom over a second-layer C, which may not be the measured centre, were 2.01 eV too high (62%). Against 46 measured levels of main-group defects in bulk crystals, placed in the middle of such stacks' channels, HSE06 gave a value for 43, and was 0.13 eV off on average (7% of the gap). That missed our marks, but beat predicting no change between like cases. Against 24 measured levels of transition metals placed likewise, HSE06 was 0.18 eV off on average (13% of the gap). That passed our check. Against 9 measured levels in insulators, which are less surely assigned, HSE06 gave a value for 7, and was 0.54 eV off on average (8% of the insulator's calculated gap), mostly too low. That missed our marks, but beat predicting no change between like cases. Against 36 measured valence offsets at insulators, HSE06 was 0.73 eV off on average (36% of their size), mostly too low. That missed our marks, but beat predicting no change between like cases. HSE06's isotropic hyperfine couplings were a median of 22% from 9 measured ones. That missed our marks, but beat predicting no change between like cases."], "members": [{"member": "0%: interstitial H, 4.1 Å into the orthorhombic HfO₂ from interface 1, orthorhombic HfO₂(100) under amorphous Al₂O₃ (started beside O60), from the valence edge of orthorhombic HfO₂", "note": "In charge 0 the atoms ended in different forms in HSE06 and r²SCAN, so part of their difference is one of structure. In HSE06's charge 0 the H is no atom or hydride, but still a proton on an anion, and each electron beyond charge +1 lies on the stack's own atoms beside it.", "HSE06": -2.82, "HISS": -3.44, "r²SCAN": -1.97}, {"member": "50%: interstitial H, 4.1 Å into the orthorhombic Hf₀.₅Zr₀.₅O₂ from interface 1, orthorhombic Hf₀.₅Zr₀.₅O₂(100) under amorphous Al₂O₃ (started beside O60), from the valence edge of orthorhombic Hf₀.₅Zr₀.₅O₂", "note": "In HSE06's charge 0 the H is no atom or hydride, but still a proton on an anion, and each electron beyond charge +1 lies on the stack's own atoms beside it.", "HSE06": -2.81, "HISS": -3.43, "r²SCAN": -1.96}], "agreement": {"margin": 0.05, "all methods": {"on_each_member's_sign": {"agree": 2, "disagree": 0}, "on_each_pair's_order": {"agree": 0, "disagree": 0, "too_close_to_tell": 1}}, "HISS against HSE06": {"on_each_member's_sign": {"agree": 2, "disagree": 0}, "on_each_pair's_order": {"agree": 0, "disagree": 0, "too_close_to_tell": 1}, "mean_difference": -0.62, "mean_absolute_difference_as_percent_of_the_mean_size": 22.0, "mean_absolute_difference_in_changes_between_members_as_percent_of_their_mean_size": null}, "r²SCAN against HSE06": {"on_each_member's_sign": {"agree": 2, "disagree": 0}, "on_each_pair's_order": {"agree": 0, "disagree": 0, "too_close_to_tell": 1}, "mean_difference": 0.85, "mean_absolute_difference_as_percent_of_the_mean_size": 30.2, "mean_absolute_difference_in_changes_between_members_as_percent_of_their_mean_size": null}}}, {"quantity": "the formation energy of charge −1, in eV, with atoms exchanged with their elements and the Fermi level at the valence edge that each member names", "methods_and_checks": ["Plane-wave PAW DFT, with waves that fade out about a cutoff of 510 eV and end at 561, the one k-point (¼, ¼, ¼) and 0.01 eV of Gaussian smearing. The meta-GGA r²SCAN and the screened hybrid HSE06 each relaxed all the atoms, at a fixed lattice. Each cell is a periodic stack of 200 to 350 atoms or so, and a charge's images are corrected for in a model of layered dielectrics. Each charge has the lowest form that a search found near that site with the charge kept at the defect. Where a level lies outside the stack's gap, one of its charges is only metastable, and may lie several eV over a form that gives its carrier to the bands. A layer's band edges are calculated apart, in the same functional on a k-mesh, and lined up by the potential at its inner atoms. They are the bulk material's, and lack a thin layer's confinement, though a monolayer's are those of the lone sheet. A crystal's have r²SCAN's shift from spin–orbit coupling, which nothing else has, and a glass's lie in the tails of its bands. Against 10 measured levels of dangling bonds at Si and SiC under SiO₂, HSE06 was 0.58 eV off on average (28% of the gap). That failed our check, as it did no better between like cases than predicting no change. On Si its +1/0 levels were on average 0.31 eV too low (28%), and its 0/−1 levels 0.13 eV too high (12%). On SiC those of a C adatom over a second-layer C, which may not be the measured centre, were 2.01 eV too high (62%). Against 46 measured levels of main-group defects in bulk crystals, placed in the middle of such stacks' channels, HSE06 gave a value for 43, and was 0.13 eV off on average (7% of the gap). That missed our marks, but beat predicting no change between like cases. Against 24 measured levels of transition metals placed likewise, HSE06 was 0.18 eV off on average (13% of the gap). That passed our check. Against 9 measured levels in insulators, which are less surely assigned, HSE06 gave a value for 7, and was 0.54 eV off on average (8% of the insulator's calculated gap), mostly too low. That missed our marks, but beat predicting no change between like cases. Against 36 measured valence offsets at insulators, HSE06 was 0.73 eV off on average (36% of their size), mostly too low. That missed our marks, but beat predicting no change between like cases. HSE06's isotropic hyperfine couplings were a median of 22% from 9 measured ones. That missed our marks, but beat predicting no change between like cases."], "members": [{"member": "0%: interstitial H, 6.2 Å into the orthorhombic HfO₂ from interface 1, orthorhombic HfO₂(100) under amorphous Al₂O₃ (started beside O60), from the valence edge of orthorhombic HfO₂", "note": "In charge 0 the atoms ended in different forms in HSE06 and r²SCAN, so part of their difference is one of structure. In HSE06's charge 0 the H is no atom or hydride, but still a proton on an anion, and each electron beyond charge +1 lies on the stack's own atoms beside it.", "HSE06": 5.24, "HISS": 5.93, "r²SCAN": 4.43}, {"member": "50%: interstitial H, 3.9 Å into the orthorhombic Hf₀.₅Zr₀.₅O₂ from interface 1, orthorhombic Hf₀.₅Zr₀.₅O₂(100) under amorphous Al₂O₃ (started beside O60), from the valence edge of orthorhombic Hf₀.₅Zr₀.₅O₂", "note": "In HSE06's charge 0 the H is no atom or hydride, but still a proton on an anion, and each electron beyond charge +1 lies on the stack's own atoms beside it.", "HSE06": 5.24, "HISS": 5.92, "r²SCAN": 4.45}], "agreement": {"margin": 0.05, "all methods": {"on_each_member's_sign": {"agree": 2, "disagree": 0}, "on_each_pair's_order": {"agree": 0, "disagree": 0, "too_close_to_tell": 1}}, "HISS against HSE06": {"on_each_member's_sign": {"agree": 2, "disagree": 0}, "on_each_pair's_order": {"agree": 0, "disagree": 0, "too_close_to_tell": 1}, "mean_difference": 0.685, "mean_absolute_difference_as_percent_of_the_mean_size": 13.1, "mean_absolute_difference_in_changes_between_members_as_percent_of_their_mean_size": null}, "r²SCAN against HSE06": {"on_each_member's_sign": {"agree": 2, "disagree": 0}, "on_each_pair's_order": {"agree": 0, "disagree": 0, "too_close_to_tell": 1}, "mean_difference": -0.8, "mean_absolute_difference_as_percent_of_the_mean_size": 15.3, "mean_absolute_difference_in_changes_between_members_as_percent_of_their_mean_size": null}}}, {"quantity": "the formation energy of charge 0, in eV, with atoms exchanged with their elements", "methods_and_checks": ["Plane-wave PAW DFT, with waves that fade out about a cutoff of 510 eV and end at 561, the one k-point (¼, ¼, ¼) and 0.01 eV of Gaussian smearing. The meta-GGA r²SCAN and the screened hybrid HSE06 each relaxed all the atoms, at a fixed lattice. Each cell is a periodic stack of 200 to 350 atoms or so, and a charge's images are corrected for in a model of layered dielectrics. Each charge has the lowest form that a search found near that site with the charge kept at the defect. Where a level lies outside the stack's gap, one of its charges is only metastable, and may lie several eV over a form that gives its carrier to the bands. A layer's band edges are calculated apart, in the same functional on a k-mesh, and lined up by the potential at its inner atoms. They are the bulk material's, and lack a thin layer's confinement, though a monolayer's are those of the lone sheet. A crystal's have r²SCAN's shift from spin–orbit coupling, which nothing else has, and a glass's lie in the tails of its bands. Against 10 measured levels of dangling bonds at Si and SiC under SiO₂, HSE06 was 0.58 eV off on average (28% of the gap). That failed our check, as it did no better between like cases than predicting no change. On Si its +1/0 levels were on average 0.31 eV too low (28%), and its 0/−1 levels 0.13 eV too high (12%). On SiC those of a C adatom over a second-layer C, which may not be the measured centre, were 2.01 eV too high (62%). Against 46 measured levels of main-group defects in bulk crystals, placed in the middle of such stacks' channels, HSE06 gave a value for 43, and was 0.13 eV off on average (7% of the gap). That missed our marks, but beat predicting no change between like cases. Against 24 measured levels of transition metals placed likewise, HSE06 was 0.18 eV off on average (13% of the gap). That passed our check. Against 9 measured levels in insulators, which are less surely assigned, HSE06 gave a value for 7, and was 0.54 eV off on average (8% of the insulator's calculated gap), mostly too low. That missed our marks, but beat predicting no change between like cases. Against 36 measured valence offsets at insulators, HSE06 was 0.73 eV off on average (36% of their size), mostly too low. That missed our marks, but beat predicting no change between like cases. HSE06's isotropic hyperfine couplings were a median of 22% from 9 measured ones. That missed our marks, but beat predicting no change between like cases."], "members": [{"member": "0%: interstitial H, 6.3 Å into the orthorhombic HfO₂ from interface 2, orthorhombic HfO₂(100) over amorphous Al₂O₃ (started beside O60), from the valence edge of orthorhombic HfO₂", "note": "In charge 0 the atoms ended in different forms in HSE06 and r²SCAN, so part of their difference is one of structure. In HSE06's charge 0 the H is no atom or hydride, but still a proton on an anion, and each electron beyond charge +1 lies on the stack's own atoms beside it.", "HSE06": 2.87, "HISS": 3.05, "r²SCAN": 2.78}, {"member": "50%: interstitial H, 6.5 Å into the orthorhombic Hf₀.₅Zr₀.₅O₂ from interface 1, orthorhombic Hf₀.₅Zr₀.₅O₂(100) under amorphous Al₂O₃ (started beside O60), from the valence edge of orthorhombic Hf₀.₅Zr₀.₅O₂", "note": "In HSE06's charge 0 the H is no atom or hydride, but still a proton on an anion, and each electron beyond charge +1 lies on the stack's own atoms beside it.", "HSE06": 2.54, "HISS": 2.68, "r²SCAN": 2.51}], "agreement": {"margin": 0.05, "all methods": {"on_each_member's_sign": {"agree": 2, "disagree": 0}, "on_each_pair's_order": {"agree": 1, "disagree": 0}}, "HISS against HSE06": {"on_each_member's_sign": {"agree": 2, "disagree": 0}, "on_each_pair's_order": {"agree": 1, "disagree": 0}, "mean_difference": 0.16, "mean_absolute_difference_as_percent_of_the_mean_size": 5.9, "mean_absolute_difference_in_changes_between_members_as_percent_of_their_mean_size": 12.1}, "r²SCAN against HSE06": {"on_each_member's_sign": {"agree": 2, "disagree": 0}, "on_each_pair's_order": {"agree": 1, "disagree": 0}, "mean_difference": -0.06, "mean_absolute_difference_as_percent_of_the_mean_size": 2.2, "mean_absolute_difference_in_changes_between_members_as_percent_of_their_mean_size": 18.2}}}, {"quantity": "the level +1/0, in eV over the valence edge that each member names", "methods_and_checks": ["Plane-wave PAW DFT, with waves that fade out about a cutoff of 510 eV and end at 561, the one k-point (¼, ¼, ¼) and 0.01 eV of Gaussian smearing. The meta-GGA r²SCAN and the screened hybrid HSE06 each relaxed all the atoms, at a fixed lattice. Each cell is a periodic stack of 200 to 350 atoms or so, and a charge's images are corrected for in a model of layered dielectrics. Each charge has the lowest form that a search found near that site with the charge kept at the defect. Where a level lies outside the stack's gap, one of its charges is only metastable, and may lie several eV over a form that gives its carrier to the bands. A layer's band edges are calculated apart, in the same functional on a k-mesh, and lined up by the potential at its inner atoms. They are the bulk material's, and lack a thin layer's confinement, though a monolayer's are those of the lone sheet. A crystal's have r²SCAN's shift from spin–orbit coupling, which nothing else has, and a glass's lie in the tails of its bands. Against 10 measured levels of dangling bonds at Si and SiC under SiO₂, HSE06 was 0.58 eV off on average (28% of the gap). That failed our check, as it did no better between like cases than predicting no change. On Si its +1/0 levels were on average 0.31 eV too low (28%), and its 0/−1 levels 0.13 eV too high (12%). On SiC those of a C adatom over a second-layer C, which may not be the measured centre, were 2.01 eV too high (62%). Against 46 measured levels of main-group defects in bulk crystals, placed in the middle of such stacks' channels, HSE06 gave a value for 43, and was 0.13 eV off on average (7% of the gap). That missed our marks, but beat predicting no change between like cases. Against 24 measured levels of transition metals placed likewise, HSE06 was 0.18 eV off on average (13% of the gap). That passed our check. Against 9 measured levels in insulators, which are less surely assigned, HSE06 gave a value for 7, and was 0.54 eV off on average (8% of the insulator's calculated gap), mostly too low. That missed our marks, but beat predicting no change between like cases. Against 36 measured valence offsets at insulators, HSE06 was 0.73 eV off on average (36% of their size), mostly too low. That missed our marks, but beat predicting no change between like cases. HSE06's isotropic hyperfine couplings were a median of 22% from 9 measured ones. That missed our marks, but beat predicting no change between like cases."], "members": [{"member": "0%: interstitial H, in charge +1, 4.1 Å into the orthorhombic HfO₂ from interface 1, orthorhombic HfO₂(100) under amorphous Al₂O₃; in charge 0, 6.3 Å into the orthorhombic HfO₂ from interface 2, orthorhombic HfO₂(100) over amorphous Al₂O₃ (started beside O60), from the valence edge of orthorhombic HfO₂", "note": "In HSE06 these two charges are never the lowest together. In charge 0 the atoms ended in different forms in HSE06 and r²SCAN, so part of their difference is one of structure. In HSE06's charge 0 the H is no atom or hydride, but still a proton on an anion, and each electron beyond charge +1 lies on the stack's own atoms beside it.", "HSE06": 5.69, "HISS": 6.49, "TASK": 5.37, "r²SCAN": 4.75}, {"member": "50%: interstitial H, in charge +1, 4.1 Å into the orthorhombic Hf₀.₅Zr₀.₅O₂ from interface 1, orthorhombic Hf₀.₅Zr₀.₅O₂(100) under amorphous Al₂O₃; in charge 0, 6.5 Å into the orthorhombic Hf₀.₅Zr₀.₅O₂ from interface 1, orthorhombic Hf₀.₅Zr₀.₅O₂(100) under amorphous Al₂O₃ (started beside O60), from the valence edge of orthorhombic Hf₀.₅Zr₀.₅O₂", "note": "In HSE06 these two charges are never the lowest together. In HSE06's charge 0 the H is no atom or hydride, but still a proton on an anion, and each electron beyond charge +1 lies on the stack's own atoms beside it.", "HSE06": 5.36, "HISS": 6.11, "TASK": 5.03, "r²SCAN": 4.47}], "agreement": {"margin": 0.05, "HISS against HSE06": {"on_each_member's_sign": {"agree": 2, "disagree": 0}, "on_each_pair's_order": {"agree": 1, "disagree": 0}, "mean_difference": 0.775, "mean_absolute_difference_as_percent_of_the_mean_size": 14.0, "mean_absolute_difference_in_changes_between_members_as_percent_of_their_mean_size": 15.2}, "TASK against HSE06": {"on_each_member's_sign": {"agree": 2, "disagree": 0}, "on_each_pair's_order": {"agree": 1, "disagree": 0}, "mean_difference": -0.325, "mean_absolute_difference_as_percent_of_the_mean_size": 5.9, "mean_absolute_difference_in_changes_between_members_as_percent_of_their_mean_size": 3.0}, "r²SCAN against HSE06": {"on_each_member's_sign": {"agree": 2, "disagree": 0}, "on_each_pair's_order": {"agree": 1, "disagree": 0}, "mean_difference": -0.915, "mean_absolute_difference_as_percent_of_the_mean_size": 16.6, "mean_absolute_difference_in_changes_between_members_as_percent_of_their_mean_size": 15.2}}}, {"quantity": "the level +1/−1, in eV over the valence edge that each member names", "methods_and_checks": ["Plane-wave PAW DFT, with waves that fade out about a cutoff of 510 eV and end at 561, the one k-point (¼, ¼, ¼) and 0.01 eV of Gaussian smearing. The meta-GGA r²SCAN and the screened hybrid HSE06 each relaxed all the atoms, at a fixed lattice. Each cell is a periodic stack of 200 to 350 atoms or so, and a charge's images are corrected for in a model of layered dielectrics. Each charge has the lowest form that a search found near that site with the charge kept at the defect. Where a level lies outside the stack's gap, one of its charges is only metastable, and may lie several eV over a form that gives its carrier to the bands. A layer's band edges are calculated apart, in the same functional on a k-mesh, and lined up by the potential at its inner atoms. They are the bulk material's, and lack a thin layer's confinement, though a monolayer's are those of the lone sheet. A crystal's have r²SCAN's shift from spin–orbit coupling, which nothing else has, and a glass's lie in the tails of its bands. Against 10 measured levels of dangling bonds at Si and SiC under SiO₂, HSE06 was 0.58 eV off on average (28% of the gap). That failed our check, as it did no better between like cases than predicting no change. On Si its +1/0 levels were on average 0.31 eV too low (28%), and its 0/−1 levels 0.13 eV too high (12%). On SiC those of a C adatom over a second-layer C, which may not be the measured centre, were 2.01 eV too high (62%). Against 46 measured levels of main-group defects in bulk crystals, placed in the middle of such stacks' channels, HSE06 gave a value for 43, and was 0.13 eV off on average (7% of the gap). That missed our marks, but beat predicting no change between like cases. Against 24 measured levels of transition metals placed likewise, HSE06 was 0.18 eV off on average (13% of the gap). That passed our check. Against 9 measured levels in insulators, which are less surely assigned, HSE06 gave a value for 7, and was 0.54 eV off on average (8% of the insulator's calculated gap), mostly too low. That missed our marks, but beat predicting no change between like cases. Against 36 measured valence offsets at insulators, HSE06 was 0.73 eV off on average (36% of their size), mostly too low. That missed our marks, but beat predicting no change between like cases. HSE06's isotropic hyperfine couplings were a median of 22% from 9 measured ones. That missed our marks, but beat predicting no change between like cases."], "members": [{"member": "0%: interstitial H, in charge +1, 4.1 Å into the orthorhombic HfO₂ from interface 1, orthorhombic HfO₂(100) under amorphous Al₂O₃; in charge −1, 6.2 Å into the orthorhombic HfO₂ from interface 1, orthorhombic HfO₂(100) under amorphous Al₂O₃ (started beside O60), from the valence edge of orthorhombic HfO₂", "note": "In charge 0 the atoms ended in different forms in HSE06 and r²SCAN, so part of their difference is one of structure. In HSE06's charge 0 the H is no atom or hydride, but still a proton on an anion, and each electron beyond charge +1 lies on the stack's own atoms beside it.", "HSE06": 4.03, "HISS": 4.68, "TASK": 3.54, "r²SCAN": 3.2}, {"member": "50%: interstitial H, in charge +1, 4.1 Å into the orthorhombic Hf₀.₅Zr₀.₅O₂ from interface 1, orthorhombic Hf₀.₅Zr₀.₅O₂(100) under amorphous Al₂O₃; in charge −1, 3.9 Å into the orthorhombic Hf₀.₅Zr₀.₅O₂ from interface 1, orthorhombic Hf₀.₅Zr₀.₅O₂(100) under amorphous Al₂O₃ (started beside O60), from the valence edge of orthorhombic Hf₀.₅Zr₀.₅O₂", "note": "In HSE06's charge 0 the H is no atom or hydride, but still a proton on an anion, and each electron beyond charge +1 lies on the stack's own atoms beside it.", "HSE06": 4.03, "HISS": 4.67, "TASK": 3.53, "r²SCAN": 3.21}], "agreement": {"margin": 0.05, "HISS against HSE06": {"on_each_member's_sign": {"agree": 2, "disagree": 0}, "on_each_pair's_order": {"agree": 0, "disagree": 0, "too_close_to_tell": 1}, "mean_difference": 0.645, "mean_absolute_difference_as_percent_of_the_mean_size": 16.0, "mean_absolute_difference_in_changes_between_members_as_percent_of_their_mean_size": null}, "TASK against HSE06": {"on_each_member's_sign": {"agree": 2, "disagree": 0}, "on_each_pair's_order": {"agree": 0, "disagree": 0, "too_close_to_tell": 1}, "mean_difference": -0.495, "mean_absolute_difference_as_percent_of_the_mean_size": 12.3, "mean_absolute_difference_in_changes_between_members_as_percent_of_their_mean_size": null}, "r²SCAN against HSE06": {"on_each_member's_sign": {"agree": 2, "disagree": 0}, "on_each_pair's_order": {"agree": 0, "disagree": 0, "too_close_to_tell": 1}, "mean_difference": -0.825, "mean_absolute_difference_as_percent_of_the_mean_size": 20.5, "mean_absolute_difference_in_changes_between_members_as_percent_of_their_mean_size": null}}}, {"quantity": "the level 0/−1, in eV over the valence edge that each member names", "methods_and_checks": ["Plane-wave PAW DFT, with waves that fade out about a cutoff of 510 eV and end at 561, the one k-point (¼, ¼, ¼) and 0.01 eV of Gaussian smearing. The meta-GGA r²SCAN and the screened hybrid HSE06 each relaxed all the atoms, at a fixed lattice. Each cell is a periodic stack of 200 to 350 atoms or so, and a charge's images are corrected for in a model of layered dielectrics. Each charge has the lowest form that a search found near that site with the charge kept at the defect. Where a level lies outside the stack's gap, one of its charges is only metastable, and may lie several eV over a form that gives its carrier to the bands. A layer's band edges are calculated apart, in the same functional on a k-mesh, and lined up by the potential at its inner atoms. They are the bulk material's, and lack a thin layer's confinement, though a monolayer's are those of the lone sheet. A crystal's have r²SCAN's shift from spin–orbit coupling, which nothing else has, and a glass's lie in the tails of its bands. Against 10 measured levels of dangling bonds at Si and SiC under SiO₂, HSE06 was 0.58 eV off on average (28% of the gap). That failed our check, as it did no better between like cases than predicting no change. On Si its +1/0 levels were on average 0.31 eV too low (28%), and its 0/−1 levels 0.13 eV too high (12%). On SiC those of a C adatom over a second-layer C, which may not be the measured centre, were 2.01 eV too high (62%). Against 46 measured levels of main-group defects in bulk crystals, placed in the middle of such stacks' channels, HSE06 gave a value for 43, and was 0.13 eV off on average (7% of the gap). That missed our marks, but beat predicting no change between like cases. Against 24 measured levels of transition metals placed likewise, HSE06 was 0.18 eV off on average (13% of the gap). That passed our check. Against 9 measured levels in insulators, which are less surely assigned, HSE06 gave a value for 7, and was 0.54 eV off on average (8% of the insulator's calculated gap), mostly too low. That missed our marks, but beat predicting no change between like cases. Against 36 measured valence offsets at insulators, HSE06 was 0.73 eV off on average (36% of their size), mostly too low. That missed our marks, but beat predicting no change between like cases. HSE06's isotropic hyperfine couplings were a median of 22% from 9 measured ones. That missed our marks, but beat predicting no change between like cases."], "members": [{"member": "0%: interstitial H, in charge 0, 6.3 Å into the orthorhombic HfO₂ from interface 2, orthorhombic HfO₂(100) over amorphous Al₂O₃; in charge −1, 6.2 Å into the orthorhombic HfO₂ from interface 1, orthorhombic HfO₂(100) under amorphous Al₂O₃ (started beside O60), from the valence edge of orthorhombic HfO₂", "note": "In HSE06 these two charges are never the lowest together. In charge 0 the atoms ended in different forms in HSE06 and r²SCAN, so part of their difference is one of structure. In HSE06's charge 0 the H is no atom or hydride, but still a proton on an anion, and each electron beyond charge +1 lies on the stack's own atoms beside it.", "HSE06": 2.37, "HISS": 2.88, "TASK": 1.71, "r²SCAN": 1.65}, {"member": "50%: interstitial H, in charge 0, 6.5 Å into the orthorhombic Hf₀.₅Zr₀.₅O₂ from interface 1, orthorhombic Hf₀.₅Zr₀.₅O₂(100) under amorphous Al₂O₃; in charge −1, 3.9 Å into the orthorhombic Hf₀.₅Zr₀.₅O₂ from interface 1, orthorhombic Hf₀.₅Zr₀.₅O₂(100) under amorphous Al₂O₃ (started beside O60), from the valence edge of orthorhombic Hf₀.₅Zr₀.₅O₂", "note": "In HSE06 these two charges are never the lowest together. In HSE06's charge 0 the H is no atom or hydride, but still a proton on an anion, and each electron beyond charge +1 lies on the stack's own atoms beside it.", "HSE06": 2.7, "HISS": 3.24, "TASK": 2.03, "r²SCAN": 1.94}], "agreement": {"margin": 0.05, "HISS against HSE06": {"on_each_member's_sign": {"agree": 2, "disagree": 0}, "on_each_pair's_order": {"agree": 1, "disagree": 0}, "mean_difference": 0.525, "mean_absolute_difference_as_percent_of_the_mean_size": 20.7, "mean_absolute_difference_in_changes_between_members_as_percent_of_their_mean_size": 9.1}, "TASK against HSE06": {"on_each_member's_sign": {"agree": 2, "disagree": 0}, "on_each_pair's_order": {"agree": 1, "disagree": 0}, "mean_difference": -0.665, "mean_absolute_difference_as_percent_of_the_mean_size": 26.2, "mean_absolute_difference_in_changes_between_members_as_percent_of_their_mean_size": 3.0}, "r²SCAN against HSE06": {"on_each_member's_sign": {"agree": 2, "disagree": 0}, "on_each_pair's_order": {"agree": 1, "disagree": 0}, "mean_difference": -0.74, "mean_absolute_difference_as_percent_of_the_mean_size": 29.2, "mean_absolute_difference_in_changes_between_members_as_percent_of_their_mean_size": 12.1}}}]}